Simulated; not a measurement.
{"formula": "C10H26Co3N4O20P4", "space_group": "P-1", "property": "magnetic ground state among collinear orders", "method": {"name": "r²SCAN+U+rVV10 (U = 2.3 eV on Co)", "program": "dft", "known_error": "On oxides and halides with a U in our tests, it told rightly whether a magnet has a net moment or is an antiferromagnet in 158 of 184, missed measured ordered moments by 0.3 μB on average, and gave an order to 10 of 11 that really have none. Its competing phases and elements may have used any of our builds. Put on one zero, their energies agreed within 0.13 meV per atom in nine of ten, but about one magnetic run in fifty ended in another state."}, "notes": ["The moments are spins alone, and a site's is that within a sphere whose radius is about 0.4 of its atom's shortest bond.", "A label such as Co1 counts that element's sites, in the structure's order.", "In our tests on oxides, the gap in r²SCAN with a U missed measured ones by 0.5 eV on average, and was about as often too wide as too narrow."], "caution": "Some of these results are doubtful; see the notes after them.", "values": {"magnetic_order": "ferrimagnetic", "kind_of_order_is_decided_in_this_method": false, "net_moment_μB_per_formula_unit": 3.0, "magnetisation_T": 0.06, "site_moments_μB": {"Co1": -2.6, "Co2": 2.63, "O7": 0.04}, "list_of_orders": [{"order": "the ground state's order (spins opposed in none of the Co2–Co2 pairs at 3.26 Å, none at 5.03 Å, all of the Co1–Co2 pairs at 5.35 Å and none of the Co2–Co2 pairs at 7.91 Å)", "energy_meV_per_magnetic_atom": -1.3}, {"order": "spins opposed in none of the Co2–Co2 pairs at 3.26 Å, none at 5.03 Å, all of the Co1–Co2 pairs at 5.35 Å and all of the Co2–Co2 pairs at 7.91 Å", "energy_meV_per_magnetic_atom": -1.3}, {"order": "spins opposed in none of the Co2–Co2 pairs at 3.26 Å, all at 5.03 Å, none of the Co1–Co2 pairs at 5.35 Å and none of the Co2–Co2 pairs at 7.91 Å", "energy_meV_per_magnetic_atom": -1.2}, {"order": "spins opposed in all of the Co2–Co2 pairs at 3.26 Å, all at 5.03 Å, all of the Co1–Co2 pairs at 5.35 Å and all of the Co2–Co2 pairs at 7.91 Å", "energy_meV_per_magnetic_atom": -0.8}, {"order": "parallel spins", "energy_meV_per_magnetic_atom": 0}]}, "structure": {"cell": {"a": 5.069, "b": 9.476, "c": 12.36, "alpha": 87.48, "beta": 87.8, "gamma": 77.99}, "sites": [["N", "2i", 0.1774, 0.5159, 0.7348], ["N", "2i", 0.3504, 0.3048, 0.666], ["H", "2i", 0.0307, 0.571, 0.3851], ["H", "2i", 0.0411, 0.3297, 0.1641], ["H", "2i", 0.1619, 0.5196, 0.0462], ["H", "2i", 0.1223, 0.2384, 0.914], ["H", "2i", 0.1861, 0.3421, 0.2912], ["H", "2i", 0.2334, 0.6725, 0.0141], ["H", "2i", 0.1964, 0.1156, 0.8295], ["H", "2i", 0.2862, 0.7395, 0.2441], ["H", "2i", 0.5079, 0.8523, 0.015], ["H", "2i", 0.4636, 0.8549, 0.7291], ["H", "2i", 0.534, 0.638, 0.4892], ["H", "2i", 0.3912, 0.821, 0.9012], ["H", "2i", 0.4926, 0.5285, 0.8411], ["Co", "1a", 0, 0, 0], ["Co", "2i", 0.3438, 0.1023, 0.595], ["C", "2i", -0.0016, 0.3431, 0.2508], ["C", "2i", 0.124, 0.7843, 0.7064], ["C", "2i", 0.1429, 0.4167, 0.665], ["C", "2i", 0.42, 0.465, 0.7835], ["C", "2i", 0.5257, 0.3346, 0.7403], ["P", "2i", 0.105, 0.0445, 0.2535], ["P", "2i", 0.1871, 0.7811, 0.5591], ["O", "2i", 0.0534, 0.0727, 0.7153], ["O", "2i", 0.072, 0.2264, 0.4928], ["O", "2i", 0.0881, 0.6186, 0.0258], ["O", "2i", 0.15, 0.0635, 0.1318], ["O", "2i", 0.2164, 0.1376, 0.9062], ["O", "2i", 0.3535, 0.8279, 0.9796], ["O", "2i", 0.3267, 0.9026, 0.5222], ["O", "2i", 0.3706, 0.7781, 0.7611], ["O", "2i", 0.3705, 0.0277, 0.3107], ["O", "2i", 0.3985, 0.6323, 0.5464]], "relaxed_in": "r²SCAN+U+rVV10 (U = 2.3 eV on Co)", "starting_structure": "a measured one from the Crystallography Open Database"}, "ground_state": {"method": "r²SCAN+U+rVV10", "program": "dft", "energy_above_hull_meV_per_atom": 175}, "notes_on_the_results": {"notes": ["By their coarse meshes of k-points, the list's energies can be several meV off.", "The crystal's relaxation moved far from the starting structure.", "The magnetic order is undecided, since the lowest states are too close to rank with confidence. One of them has opposed spins and no net moment, and the values are for another. Spins are parallel out to 5.07 Å, and opposed in all of the Co1–Co2 pairs at 5.35 Å and in all at 6.05 Å.", "This is the lowest state found from 18 collinear starts. The list's distances and energies, per Co, are from rougher runs with fewer k-points, on the structure relaxed from parallel spins. With the full k-points, and relaxed only where that promised a gain, this state lies 1.3 meV per Co below parallel spins. Relaxing this order promised next to no gain, so its structure is the one to which the parallel start relaxed. In the rougher runs, an opposed order at 0.0 meV per Co has a gap in r²SCAN+U+rVV10 that is 0.07 eV wider than parallel spins'. The list leaves out further states, from −1.2 up.", "The electrons with a U may settle in several states, and this is the lowest that a search found in this cell."]}}